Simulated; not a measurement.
{"formula": "Mn2FeGe5", "space_group": "P-4n2", "property": "Bader charges", "method": {"name": "r²SCAN, with Bader's analysis of the density", "program": "our DFT code", "known_error": "In our tests on over 100 crystals, our DFT code's and VASP's mean charges of an element differed by 0.01 e in the median, and by about 0.3 e at most, in perchlorates, where our DFT code's match a calculation with all the electrons."}, "notes": ["Sites are numbered by element in the order of the structure's list, and are given only where an element's atoms differ by 0.05 e or more.", "A Bader charge is not an oxidation state: in a salt it's usually smaller, and in an alloy it also counts how the atoms share the space.", "Our own script averages the atoms' charges, and gives any maximum of the density on a bond between two like atoms of a non-metal or metalloid to those atoms.", "Electrons between the atoms, as in an electride, count as an atom's unless the density has a maximum there.", "The remaining notes are on the crystal's structure and ground state.", "r²SCAN puts the magnetic metals Cr, Fe and Co too low in energy beside many of their compounds, so one that has been made can seem unstable, most of all where that element is among its competing phases.", "r²SCAN can give a metal moments that are too large, or that the real one lacks, and can choose the wrong order."], "values": {"mean_charges_e": {"Mn": 0.41, "Fe": 0.17, "Ge": -0.2}, "charges_of_unlike_sites_e": {"Mn1": 0.36, "Mn2": 0.47, "Mn3": 0.41, "Ge1": -0.25, "Ge2": -0.14, "Ge3": -0.23}, "mean_basin_volumes_Å3": {"Mn": 11.4, "Fe": 11.7, "Ge": 16.3}}, "structure": {"cell": {"a": 5.753, "c": 13.987}, "sites": [["Mn", "2a", 0, 0, 0], ["Mn", "2c", 0, 0.5, 0.25], ["Mn", "4e", 0, 0, 0.33], ["Fe", "4h", 0, 0.5, 0.5865], ["Ge", "4f", 0.3241, 0.1759, 0.25], ["Ge", "8i", 0.1604, 0.2704, 0.4485], ["Ge", "8i", 0.1638, 0.8041, 0.1507]], "relaxed_in": "r²SCAN", "starting_structure": "a calculated one from the Materials Project"}, "ground_state": {"method": "r²SCAN", "program": "our DFT code", "energy_above_hull_meV_per_atom": 165, "magnetic_order": "ferrimagnetic"}, "run_times": {"this_property": ["Our DFT code, r²SCAN single point with Bader charges (32 atoms, 100 k-points, spin-polarised): 2.9 min on 16 vCPUs (AMD EPYC)."]}}